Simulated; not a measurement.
{"formula": "Zn3BeSe4", "space_group": "I-42m", "property": "piezoelectric response", "method": {"name": "r²SCAN, from the Berry phases and stresses of strained cells, the Born charges and the vibrations at Γ, at 0 K", "program": "dft", "known_error": "In our tests of r²SCAN on three crystals like wurtzite, d₃₃ was 2 to 20% from the measured one, and a soft crystal's coefficients, or those whose electrons' and atoms' parts largely cancel, can be much further off."}, "notes": ["The coefficients are the independent ones of one domain, in Voigt's notation, with x along a and y in the plane of a and b. e is for a held strain, and d for a free crystal.", "The remaining notes are on the crystal's structure and ground state.", "The gap in r²SCAN is typically 20 to 30% too narrow, by our tests."], "caution": "Some of these results are doubtful; see the notes after them.", "values": {"largest_longitudinal_e_C_per_m2": 0.04, "largest_longitudinal_d_pC_per_N": 0.4, "largest_shear_d_pC_per_N": 0.9, "size_of_hydrostatic_d_pC_per_N": 0.0, "largest_longitudinal_g_mV_m_per_N": 5.4, "largest_thickness_coupling_k2_percent": 0.0, "largest_shear_thickness_coupling_k2_percent": 0.0, "largest_clamped_film_e31f_C_per_m2": 0.04, "largest_harvesting_figure_GPa": 0.0, "e_C_per_m2": {"e14": 0.03, "e36": 0.04}, "d_pC_per_N": {"d14": 0.7, "d36": 0.9}, "elastic_constants_GPa": {"C11": 99.7, "C12": 53.6, "C13": 53.7, "C33": 98.5, "C44": 46.9, "C66": 47.1}}, "structure": {"cell": {"a": 5.542, "c": 11.049}, "sites": [["Zn", "2a", 0, 0, 0], ["Zn", "4d", 0, 0.5, 0.25], ["Be", "2b", 0, 0, 0.5], ["Se", "8i", 0.2342, 0.2342, 0.3815]], "relaxed_in": "r²SCAN", "starting_structure": "a calculated one from the Alexandria database"}, "ground_state": {"method": "r²SCAN", "program": "dft", "energy_above_hull_meV_per_atom": 10, "magnetic_order": "none"}, "notes_on_the_results": {"notes": ["The longitudinal e is largest in size along (x, y, z) = (0.58, 0.58, 0.58), at +0.04 C/m². Of that, +0.79 comes from the electrons with the atoms held, and −0.75 from the atoms' shifts.", "A plate's most nearly longitudinal thickness vibration has a coupling k² of under 0.1%, however the plate is cut. A shear thickness vibration's k² is under 0.1% in any cut.", "In a film that its substrate holds in the plane, the transverse coefficient e₃₁,f, which is the charge on its faces for a stretch in the plane, is up to 0.04 C/m² in size, with the film's normal along c. The harvesting figure e₃₁,f²/ε is under 0.1 GPa.", "In size, the largest longitudinal d is 0.4 pC/N, along (x, y, z) = (0.58, 0.58, 0.58). The largest voltage coefficient g of a plate with electrodes on its faces, which is d over the free crystal's permittivity, both along its normal, is 5.4 mV m/N, along (x, y, z) = (0.58, 0.58, 0.58). The largest shear coefficient of any cut is 0.9 pC/N in size, with the field along c, and the shear in the plane normal to the field. The crystal isn't polar, so an equal pressure on all sides gives no polarisation.", "No total e here reaches 0.1 C/m², and two programs' values can differ by 0.02 C/m², so e and the figures that follow from it are rough."]}, "run_times": {"this_property": ["r²SCAN DFPT Γ-point phonons, permittivity and Born charges with their ground state (8 atoms, 5×5×5 k-mesh, 5×5×5 k-mesh for the density and further k-points of its own for the field's response): 26 s on 16 vCPUs (AMD EPYC).", "r²SCAN single point with Berry-phase polarisation, 5 runs (8 atoms, 5×5×5 k-mesh): 16 to 39 s each on 4 vCPUs (AMD EPYC), summing to 1.9 min.", "Together these used 15 vCPU-minutes."]}}